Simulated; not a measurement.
{"formula": "C8H6O4", "space_group": "P-1", "property": "relaxed structure and formation energy", "method": {"name": "r²SCAN+rVV10", "program": "dft", "known_error": "On molecular and organic crystals with hydrogen in our tests, none with a Hubbard U, it put 14 formation energies 0.1 eV per atom below their measured enthalpies, and made volumes 5% too small, on average. Its competing phases and elements may have used any of our builds. Put on one zero, their energies agreed within 0.13 meV per atom in nine of ten, but about one magnetic run in fifty ended in another state."}, "notes": ["The hull is built from a list of measured and predicted phases of these elements, in the same method. Most of those were relaxed by a learned potential and then loosely by DFT, which in a few left the potential's cell as it was.", "The formation energy leaves out zero-point energy, which matters with so much hydrogen.", "The cohesive energy is relative to free atoms, and not to free molecules.", "An organic compound can lie far above the hull and still keep, since its bonds change only over high barriers.", "The groups are judged by their atoms' distances, and leave out bonds to metals.", "A label such as C1 counts that element's sites, in the structure's order.", "The formation energy is relative to graphite, H₂ molecules and O₂ molecules.", "Our list of phases has no other structure of this formula, so none was compared.", "In a crystal of molecules, the gap in r²SCAN+rVV10 was typically 35 to 45% narrower than by G₀W₀ in our tests."], "caution": "Some of these results are doubtful; see the notes after them.", "values": {"formation_energy_eV_per_atom": -0.409, "energy_above_hull_meV_per_atom": 240, "cohesive_energy_eV_per_atom": 5.25, "band_gap_eV": 2.81, "gap_is_direct": false, "least_direct_gap_eV": 2.89, "density_g_per_cm3": 1.69, "volume_Å3_per_atom": 9.09, "magnetic_order": "none", "covalent_groups_of_non_metals_per_formula_unit": {"C8H6O4": 1}, "dimensions_of_bonding": 0, "is_polar": false, "nearest_neighbours_Å": {"H–O": 1.02, "C–H": 1.08, "C–O": 1.24, "C–C": 1.37}, "neighbours": {"C1": "2 H at 1.09 Å (112° apart) and 2 O at 1.44 Å (O–C–O 107°)", "C2 and C3": "1 O at 1.35 to 1.36 Å and 2 C at 1.37 to 1.39 Å", "C4, C5 and C6": "1 H at 1.08 Å and 2 C at 1.37 to 1.41 Å (C–C–C 117 to 121°)", "C7": "3 C (1 at 1.40, 1 at 1.41 and 1 at 1.46 Å)", "C8": "2 O at 1.24 and 1.32 Å (122° apart) and 1 C at 1.46 Å", "H1, H2, H3, H4 and H5": "1 C at 1.08 to 1.09 Å", "H6": "1 O at 1.02 Å, facing 1 O at 1.55 Å (O–H···O 174°)", "O1 and O2": "2 C at 1.35 to 1.44 Å (106° apart)", "O3": "1 H at 1.02 Å and 1 C at 1.32 Å", "O4": "1 C at 1.24 Å"}, "lowest_mixture_of_other_formulas": [{"formula": "H2O", "space_group": "R-3", "share_of_atoms": 0.5, "formation_energy_eV_per_atom": -1.067, "structure_is_from": "the Materials Project"}, {"formula": "C", "share_of_atoms": 0.417}, {"formula": "CO2", "space_group": "Pa-3", "share_of_atoms": 0.083, "formation_energy_eV_per_atom": -1.384, "structure_is_from": "the Materials Project"}], "energy_above_that_mixture_meV_per_atom": 240}, "measured": ["Measured at 298 K: a = 7.068 Å, b = 7.155 Å, c = 8.144 Å, α = 90.39°, β = 107.51° and γ = 114.06° (Li et al., Acta Crystallographica E, 2006; COD 2208920). The relaxed volume is 7.7% smaller. In the measured cell, the relaxed fractional coordinates put every atom but H within 0.09 Å of its measured place, and every H within 0.24 Å. A measured place of H is often rough, above all where it was found with X-rays, which hardly see H and put it too near the atom that it is bonded to.", "Measured: volume 9.85 Å³/atom (298 K, diffraction)."], "structure": {"cell": {"a": 6.627, "b": 7.06, "c": 7.977, "alpha": 91.37, "beta": 104.56, "gamma": 113.79}, "sites": [["C", "2i", 0.0639, 0.2785, 0.0817], ["C", "2i", 0.1738, 0.3831, 0.3697], ["C", "2i", 0.1811, 0.1907, 0.3441], ["C", "2i", 0.2427, 0.4936, 0.534], ["C", "2i", 0.2573, 0.0992, 0.4802], ["C", "2i", 0.3212, 0.4037, 0.6745], ["C", "2i", 0.3287, 0.2103, 0.6495], ["C", "2i", 0.4098, 0.1238, 0.8033], ["H", "2i", 0.1096, 0.783, 1.0071], ["H", "2i", 0.1954, 0.3468, 0.014], ["H", "2i", 0.2391, 0.6438, 0.554], ["H", "2i", 0.261, 0.9489, 0.4592], ["H", "2i", 0.3795, 0.4854, 0.8062], ["H", "2i", 0.4522, 0.8827, 0.8828], ["O", "2i", 0.0896, 0.436, 0.2141], ["O", "2i", 0.0986, 0.1147, 0.1703], ["O", "2i", 0.3987, 0.9355, 0.7701], ["O", "2i", 0.4835, 0.2196, 0.954]], "relaxed_in": "r²SCAN+rVV10", "before_relaxation": {"source": "a measured one from the Crystallography Open Database", "space_group": "P-1", "cell": {"a": 7.068, "b": 7.155, "c": 8.144, "alpha": 90.39, "beta": 107.51, "gamma": 114.06}, "sites": [["C", "2i", 0.0677, 0.2827, 0.0844], ["C", "2i", 0.1775, 0.3845, 0.3696], ["C", "2i", 0.185, 0.1969, 0.3452], ["C", "2i", 0.2419, 0.4911, 0.5319], ["C", "2i", 0.2582, 0.1054, 0.4816], ["C", "2i", 0.3165, 0.4004, 0.6719], ["C", "2i", 0.3255, 0.2126, 0.6489], ["C", "2i", 0.4059, 0.1233, 0.802], ["H", "2i", 0.0816, 0.7748, 0.9966], ["H", "2i", 0.1675, 0.3413, 0.0193], ["H", "2i", 0.236, 0.6173, 0.5473], ["H", "2i", 0.2633, 0.9791, 0.4644], ["H", "2i", 0.3617, 0.4677, 0.7843], ["H", "2i", 0.446, 0.9097, 0.8698], ["O", "2i", 0.098, 0.4392, 0.212], ["O", "2i", 0.1101, 0.1247, 0.1717], ["O", "2i", 0.4051, 0.9472, 0.776], ["O", "2i", 0.4724, 0.2222, 0.9523]]}}, "notes_on_the_results": {"notes": ["DFT reaches this structure both by itself and after a learned potential has taken the relaxation's first steps. No distortion of lower symmetry was looked for, except any that an order of spins or orbitals brings, so the crystal may be unstable against one.", "Its volume ends 8% smaller and its cell's a ends 6% shorter than in the measured structure from which it began. The calculation leaves out thermal and zero-point expansion.", "The strongest bonds, judged by their lengths, form separate C₈H₆O₄ groups, and the shortest contact between those is H–O at 1.55 Å. Between atoms other than H it is O–O at 2.57 Å.", "No moments survive from a start with parallel spins.", "The band gap is indirect, from the zone-boundary point k = (−0.5, 0.5, 0.5) to a point near k = (−0.47, 0.17, 0.13). The least direct gap lies at a point near k = (−0.63, 0.23, 0.32). Here k is in the reciprocal axes of the conventional cell."]}, "run_times": {"relaxation_and_ground_state": ["The learned potential PET-MAD, first guess at the structure, which DFT may not use (36 atoms): 22 s on 4 vCPUs (AMD EPYC).", "r²SCAN+rVV10 single point, 2 runs (36 atoms, 36 k-points, spin-polarised): 11 to 20 s each on 16 vCPUs (Intel Xeon).", "r²SCAN+rVV10 relaxation, 5 runs (36 atoms): from 8 s (18 k-points, 2 steps) to 43 s (36 k-points, 16 steps) on 16 vCPUs (Intel Xeon), summing to 93 s.", "r²SCAN+rVV10 single point with band energies, 3 runs (36 atoms, 36 k-points): from 8 s (bands at 15 k-points) to 17 s (bands at 76 k-points) on 16 vCPUs (Intel Xeon), summing to 41 s.", "Together these used 45 vCPU-minutes."]}}